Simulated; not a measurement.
{"formula": "As2Se3", "space_group": "R-3m", "property": "shifts of the vibrations at Γ with pressure", "method": {"name": "harmonic modes at Γ, from force constants by displacements in r²SCAN+rVV10, in cells with 2% less and more volume, with the shape and atoms relaxed", "program": "The DFT code, with our own scripts for the modes and their slopes", "known_error": "In our tests on 14 insulators without moments, half of 62 measured slopes, all under 10 cm⁻¹ per GPa, were met within 0.4, and nine in ten within 1.1."}, "notes": ["A Grüneisen parameter is −d ln ν/d ln V, and a slope is that times the frequency over the bulk modulus, both at zero pressure and 0 K.", "Under 50 cm⁻¹ neither a Grüneisen parameter nor a slope counts as a value, since a small error in the forces can change them much.", "In our tests, two codes' Grüneisen parameters differed by up to 0.15 for lines above 170 cm⁻¹, and mostly by up to 0.4 for those from 90 to 150, and none under 90 was compared. For a line near 90 cm⁻¹ that pressure softens fast, they were −5.9 and −4.4.", "Polar modes are taken at their transverse frequencies.", "Wavevectors q are in the reciprocal axes of the conventional cell."], "caution": "Some of these results are doubtful; see the notes after them.", "structure": {"cell": {"a": 3.772, "c": 28.113}, "sites": [["As", "6c", 0, 0, 0.3956], ["Se", "3a", 0, 0, 0], ["Se", "6c", 0, 0, 0.2193]], "relaxed_in": "r²SCAN+rVV10", "starting_structure": "a calculated one from the Open Quantum Materials Database"}, "values": {"highest_mode_slope_cm-1_per_GPa": 2.4, "highest_mode_gruneisen_parameter": 0.32, "least_gruneisen_parameter_of_modes_from_50_cm-1": 0.11, "modes": [{"frequency_cm-1": 22, "symmetry": "Eu", "allowed_in": "infrared", "gruneisen_parameter": null, "slope_cm-1_per_GPa": null, "kinetic_energy_and_motion": "As 61%, Se 39%; stretches As–Se"}, {"frequency_cm-1": 63, "symmetry": "Eg", "allowed_in": "Raman", "gruneisen_parameter": 1.2, "slope_cm-1_per_GPa": 2.1, "kinetic_energy_and_motion": "As 65%, Se 35%"}, {"frequency_cm-1": 102, "symmetry": "A1g", "allowed_in": "Raman", "gruneisen_parameter": 1.4, "slope_cm-1_per_GPa": 4.2, "kinetic_energy_and_motion": "Se 63%, As 37%"}, {"frequency_cm-1": 148, "symmetry": "Eu", "allowed_in": "infrared", "gruneisen_parameter": 0.4, "slope_cm-1_per_GPa": 1.9, "kinetic_energy_and_motion": "Se 100%"}, {"frequency_cm-1": 152, "symmetry": "Eg", "allowed_in": "Raman", "gruneisen_parameter": 0.8, "slope_cm-1_per_GPa": 3.7, "kinetic_energy_and_motion": "Se 65%, As 35%"}, {"frequency_cm-1": 163, "symmetry": "A2u", "allowed_in": "infrared", "gruneisen_parameter": 0.2, "slope_cm-1_per_GPa": 1.1, "kinetic_energy_and_motion": "Se 97%"}, {"frequency_cm-1": 227, "symmetry": "A2u", "allowed_in": "infrared", "gruneisen_parameter": 0.11, "slope_cm-1_per_GPa": 0.8, "kinetic_energy_and_motion": "As 59%, Se 41%; stretches As–Se"}, {"frequency_cm-1": 256, "symmetry": "A1g", "allowed_in": "Raman", "gruneisen_parameter": 0.32, "slope_cm-1_per_GPa": 2.4, "kinetic_energy_and_motion": "As 63%, Se 37%; stretches As–Se"}], "bulk_modulus_GPa": 34, "percent_change_of_axes_for_1_percent_of_volume": {"a": 0.13, "c": 0.74}}, "measured": ["Measured on As2Se3 (amorphous): bulk modulus 14.37 GPa (298 K, adiabatic).", "Measured on As2Se3 (amorphous): bulk modulus 14.038 GPa (298 K, isothermal, ultrasonic interferometry)."], "ground_state": {"method": "r²SCAN+rVV10", "program": "dft", "energy_above_hull_meV_per_atom": 36, "magnetic_order": "none"}, "notes_on_the_results": {"notes": ["Its harmonic spectrum, by frozen waves, has a mode of 56i cm⁻¹ at q = (0, 1/2, 1), so the crystal may distort at 0 K, and all of this is for the undistorted structure.", "The remaining notes are on the crystal's structure and ground state.", "The crystal lies 36 meV per atom above another structure of this formula, a measured one (COD 9011471) in space group P2_1/c.", "At its size, the gap in r²SCAN+rVV10 is typically 20 to 40% too narrow, by our tests, and can be under half the real one."]}, "run_times": {"this_property": ["r²SCAN+rVV10 relaxation in a fixed cell, 5 runs (5 atoms, 432 k-points): from 6 s (1 step) to 8 s (4 steps) on 16 vCPUs (AMD EPYC), summing to 33 s.", "r²SCAN+rVV10 finite-difference Γ-point phonons with their ground state, 4 runs (5 atoms): from 17 s (432 k-points) to 61 s (1,728 k-points) on 16 vCPUs (AMD EPYC), summing to 2.9 min.", "Together these used 54 vCPU-minutes."]}}